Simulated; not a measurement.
{"material": "amorphous SiO₂/largely crystalline HfO₂ with an oxide layer of 50% La and 50% Y", "family": "dipole layers between amorphous silica and largely crystalline hafnia", "design": {"dopant": "Y", "codopant": "La", "share": 50}, "added_cations_1e14_per_cm2": {"La": 3.63, "Y": 3.63}, "method": "Learned potentials made this structure. NEP89 quenched the two films, and PET-MAD relaxed them, and then, with every mass set to 25 u, melted the middle of the stack at 5000 K, held it at 3200 K for 4.5 ps, cooled it to 1400 K in 9 ps and then to 100 K, and relaxed it. r²SCAN at 500 eV (PAW, Γ point, dipole correction) then relaxed it for up to 12 steps, towards 0.12 eV/Å. Atoms tagged 0 stayed where the potentials put them, and those tagged 2 moved as one body. The undoped stacks' and crystalline oxides' values were calculated beforehand in the DFT code, with the same PAW files. A threshold shift is the vacuum step of a blank, which is the same stack with a layer of HfO₂, less this stack's.", "check_against_measurements": "This method missed its check: for six elements, differences between mean shifts were 0.32 V off, where 0.25 was allowed and predicting no change gives 0.44. That supports a large change's direction, and not its size. The other quantities are unchecked. Measured with Y alone, in other stacks: −0.14 V for 0.1 nm of its oxide, and −0.22 V for 0.7 nm (Zheng et al., IEEE Transactions on Electron Devices, 2022).", "limits": "There is no silicon channel, gate metal or fixed charge, and the layer was put at the interface by hand. The potentials have no explicit long-range electrostatics. PET-MAD's energies favour large dipoles more than r²SCAN's do, so it probably exaggerates differences between layers. The slab's free faces can set its gap. The melt's height is fixed by an assumed volume for each oxide, which the added thickness mostly repeats.", "note": "This is one small glass. Its step scatters from glass to glass by 0.6 to 1.2 V, depending on the layer, so only the mean of many is a prediction. A state's shares are as the DFT code divides it among the atoms, and another division would give other shares.", "zero_of_the_shifts": "The blank only adds HfO₂ to HfO₂, which should shift nothing, yet its vacuum step lies 0.26 ± 0.05 V from that of the stack with no layer, for an unknown cause. So the zero of these shifts is unsure by about that much, and those from the blank were mostly more negative than the measured ones.", "threshold_shift_of_all_cells_V": {"mean": -0.47, "standard_error": 0.073, "cells": 127, "mean_from_the_stack_with_no_layer": -0.209}, "r2SCAN": {"vacuum_step_hafnia_less_silica_eV": 0.009, "slab_gap_eV": 3.716, "highest_filled_state_shares": {"Si": 0.0, "O": 0.95, "Hf": 0.05, "La": 0.0, "Y": 0.0}, "lowest_empty_state_shares": {"Si": 0.2, "O": 0.56, "Hf": 0.0, "La": 0.04, "Y": 0.19}, "threshold_shift_V": -2.03, "largest_force_left_eV_per_angstrom": 0.119, "dopants": {"La": {"effective_coordination_number": 5.34, "oxygen_bond_angstrom": 2.424, "share_of_its_oxygens_on_Si": 0.5, "share_of_its_oxygens_on_Hf": 0.64}, "Y": {"effective_coordination_number": 5.31, "oxygen_bond_angstrom": 2.269, "share_of_its_oxygens_on_Si": 0.64, "share_of_its_oxygens_on_Hf": 0.59}}, "Si_O_Si_bridges": 38, "oxygens_on_one_Si": 20, "O_O_bonds": 0}, "structure_from_the_learned_potentials": {"cell_angstrom": [10.5, 10.5, 30.0], "elements": "Si O Si O Si O Si Si O O O Si O Si O O O Si O O O O Si O Si O O O O Si O O O O O O Si Si Si Si Si O O O O O Si O O O O O O O O O Si O O O Si Si O O O Si O Si O O Si Si O O Hf Hf O O Hf O Hf O O O O Hf Hf O Hf O Hf O O Hf O O O O O Hf O Hf O O O O Hf O O O O Hf O O Hf O O Hf Hf O O Hf O Hf Hf O Hf O O O Hf O O O Hf O O O O O O Hf Hf O La Y O O La O La O O Y O O La Y Y O O O O O", "tags": "01010000111111011111110110011001001011101000011110000010000101001101001012122112212112211222111221112121111122121111221112221212122122122212122211111111111111111111", "positions_angstrom": [[3.743, 9.258, 7.592], [5.132, 3.939, 11.141], [0.996, 9.025, 6.751], [3.673, 1.695, 11.08], [5.669, 6.847, 7.758], [3.729, 0.395, 7.806], [1.188, 6.043, 6.431], [9.689, 3.949, 6.2], [7.073, 10.04, 14.971], [3.349, 7.748, 12.319], [7.717, 4.411, 19.204], [8.712, 1.103, 9.681], [1.332, 7.862, 10.704], [1.584, 4.19, 10.994], [6.398, 7.084, 9.183], [8.68, 9.631, 12.893], [8.264, 5.018, 16.757], [0.894, 4.312, 15.446], [0.173, 4.555, 10.26], [8.642, 10.078, 10.295], [5.589, 6.298, 12.286], [1.32, 2.648, 11.589], [3.985, 4.706, 6.553], [2.194, 0.39, 15.743], [7.886, 6.301, 15.816], [5.349, 4.508, 5.627], [6.988, 3.467, 7.46], [8.912, 2.143, 10.859], [4.711, 0.901, 16.719], [10.188, 5.199, 8.866], [9.614, 4.097, 7.827], [2.175, 0.55, 12.977], [8.946, 6.193, 9.15], [3.477, 3.138, 6.791], [0.934, 7.523, 13.372], [4.702, 2.614, 8.873], [6.194, 4.811, 12.011], [8.504, 10.461, 14.297], [4.127, 3.049, 10.294], [4.295, 1.884, 7.488], [3.069, 0.548, 14.346], [2.595, 9.152, 6.443], [4.532, 5.652, 7.803], [8.241, 4.316, 5.494], [0.747, 9.041, 8.361], [2.807, 3.953, 9.967], [1.839, 7.154, 12.14], [0.052, 3.278, 16.418], [8.325, 7.715, 16.579], [8.18, 1.117, 6.456], [0.695, 7.567, 6.084], [9.844, 1.242, 8.466], [0.072, 10.287, 6.262], [0.232, 5.026, 5.614], [1.745, 0.02, 10.438], [2.716, 5.594, 6.028], [6.854, 4.629, 6.309], [5.634, 1.477, 6.676], [7.288, 1.22, 8.867], [7.427, 5.138, 10.919], [9.772, 1.103, 6.814], [7.906, 9.281, 11.501], [5.046, 8.304, 7.256], [3.22, 8.6, 8.985], [8.094, 7.685, 11.139], [7.744, 6.508, 10.126], [6.85, 6.189, 6.819], [1.684, 9.056, 9.691], [0.929, 5.877, 8.042], [10.278, 2.436, 6.016], [2.183, 1.218, 11.512], [7.044, 1.832, 7.371], [0.844, 8.155, 17.209], [2.946, 2.984, 22.493], [3.738, 9.53, 16.657], [1.697, 6.476, 24.079], [5.8, 4.731, 24.503], [0.513, 5.775, 16.183], [0.225, 8.307, 19.065], [0.55, 4.727, 24.506], [1.697, 2.978, 24.079], [4.276, 8.355, 20.9], [8.195, 2.978, 22.493], [9.253, 9.768, 18.505], [0.424, 4.105, 13.949], [9.609, 8.226, 22.975], [6.947, 2.979, 24.08], [5.574, 8.784, 16.645], [3.052, 9.864, 20.362], [0.552, 8.227, 24.5], [4.359, 8.23, 22.975], [5.474, 9.98, 22.69], [9.611, 6.5, 18.882], [8.478, 2.888, 20.356], [9.457, 1.131, 20.88], [0.552, 1.229, 24.502], [8.194, 6.482, 22.493], [1.344, 4.842, 18.564], [9.615, 10.008, 15.396], [4.291, 6.553, 19.999], [2.993, 4.732, 24.451], [8.199, 6.257, 20.299], [0.223, 6.475, 22.69], [4.042, 1.103, 20.655], [3.214, 7.594, 16.096], [9.157, 8.254, 20.733], [7.417, 9.506, 17.051], [7.017, 1.491, 20.086], [0.225, 2.979, 22.689], [2.943, 9.978, 22.492], [6.811, 3.927, 13.182], [9.61, 4.727, 22.976], [6.687, 9.663, 19.034], [4.167, 4.797, 20.841], [8.201, 10.135, 20.283], [4.053, 9.757, 14.497], [8.244, 1.232, 24.451], [1.696, 9.977, 24.076], [3.615, 2.665, 16.546], [1.209, 9.976, 19.671], [5.413, 3.49, 16.11], [9.61, 1.229, 22.975], [5.801, 1.229, 24.505], [6.945, 6.48, 24.078], [5.517, 1.005, 18.711], [2.994, 8.229, 24.45], [2.197, 6.379, 17.464], [2.994, 1.231, 24.444], [8.679, 6.414, 14.436], [8.241, 4.73, 24.448], [4.359, 4.73, 22.976], [4.061, 5.799, 18.135], [8.245, 8.229, 24.451], [8.194, 9.98, 22.494], [9.901, 4.569, 17.973], [5.473, 2.979, 22.691], [2.944, 6.479, 22.493], [5.802, 8.232, 24.502], [6.298, 6.551, 19.675], [0.221, 9.978, 22.689], [2.256, 7.405, 19.285], [4.362, 1.229, 22.974], [6.948, 9.979, 24.08], [5.473, 6.481, 22.688], [9.085, 3.414, 12.736], [6.066, 4.79, 17.708], [1.926, 5.506, 11.872], [4.718, 2.904, 18.506], [2.699, 3.208, 19.938], [9.395, 4.705, 20.945], [0.265, 1.058, 17.351], [6.291, 9.422, 11.605], [8.363, 1.57, 14.103], [6.263, 1.762, 15.166], [9.827, 2.761, 18.858], [6.264, 6.19, 15.817], [4.955, 7.5, 14.509], [4.935, 7.953, 10.963], [10.304, 7.774, 15.153], [7.14, 1.065, 17.236], [3.926, 1.922, 14.504], [3.972, 9.971, 18.605], [2.24, 2.059, 17.962], [2.489, 4.253, 15.846]]}, "structure_after_r2SCAN": {"cell_angstrom": [10.5, 10.5, 30.0], "elements": "Si O Si O Si O Si Si O O O Si O Si O O O Si O O O O Si O Si O O O O Si O O O O O O Si Si Si Si Si O O O O O Si O O O O O O O O O Si O O O Si Si O O O Si O Si O O Si Si O O Hf Hf O O Hf O Hf O O O O Hf Hf O Hf O Hf O O Hf O O O O O Hf O Hf O O O O Hf O O O O Hf O O Hf O O Hf Hf O O Hf O Hf Hf O Hf O O O Hf O O O Hf O O O O O O Hf Hf O La Y O O La O La O O Y O O La Y Y O O O O O", "tags": "01010000111111011111110110011001001011101000011110000010000101001101001012122112212112211222111221112121111122121111221112221212122122122212122211111111111111111111", "positions_angstrom": [[3.743, 9.258, 7.592], [4.99, 4.024, 11.062], [0.996, 9.025, 6.751], [3.61, 1.705, 11.077], [5.669, 6.847, 7.758], [3.729, 0.395, 7.806], [1.188, 6.043, 6.431], [9.689, 3.949, 6.2], [6.793, 9.907, 14.741], [3.256, 7.796, 12.184], [7.404, 4.272, 18.934], [8.712, 1.094, 9.674], [1.236, 7.836, 10.632], [1.53, 4.166, 10.977], [6.398, 7.084, 9.183], [8.624, 9.578, 12.836], [7.979, 4.888, 16.484], [0.66, 4.258, 15.249], [0.124, 4.573, 10.271], [8.689, 10.053, 10.238], [5.514, 6.354, 12.184], [1.252, 2.625, 11.523], [3.985, 4.706, 6.553], [1.809, 0.102, 15.544], [7.624, 6.152, 15.516], [5.349, 4.508, 5.627], [6.988, 3.467, 7.46], [8.88, 2.129, 10.849], [4.332, 0.82, 16.55], [10.188, 5.199, 8.866], [9.614, 4.097, 7.827], [1.926, 0.439, 12.824], [8.946, 6.193, 9.15], [3.477, 3.138, 6.791], [0.835, 7.442, 13.271], [4.702, 2.614, 8.873], [6.075, 4.847, 11.941], [8.246, 10.41, 14.196], [4.038, 3.053, 10.256], [4.295, 1.884, 7.488], [2.738, 0.448, 14.233], [2.595, 9.152, 6.443], [4.532, 5.652, 7.803], [8.241, 4.316, 5.494], [0.747, 9.041, 8.361], [2.695, 3.894, 9.875], [1.771, 7.131, 12.05], [-0.208, 3.182, 16.141], [8.017, 7.59, 16.25], [8.18, 1.117, 6.456], [0.695, 7.567, 6.084], [9.844, 1.242, 8.466], [0.072, 10.287, 6.262], [0.232, 5.026, 5.614], [1.739, 0.033, 10.317], [2.716, 5.594, 6.028], [6.854, 4.629, 6.309], [5.634, 1.477, 6.676], [7.288, 1.22, 8.867], [7.351, 5.124, 10.88], [9.772, 1.103, 6.814], [7.897, 9.27, 11.412], [5.046, 8.304, 7.256], [3.22, 8.6, 8.985], [8.093, 7.67, 11.114], [7.732, 6.491, 10.118], [6.85, 6.189, 6.819], [1.669, 9.042, 9.677], [0.929, 5.877, 8.042], [10.278, 2.436, 6.016], [2.095, 1.211, 11.43], [7.044, 1.832, 7.371], [0.483, 8.029, 16.988], [2.54, 2.833, 22.245], [3.407, 9.417, 16.48], [1.292, 6.325, 23.832], [5.395, 4.579, 24.255], [0.19, 5.696, 15.956], [-0.124, 8.155, 18.834], [0.145, 4.576, 24.258], [1.292, 2.827, 23.832], [3.897, 8.21, 20.659], [7.79, 2.826, 22.246], [8.883, 9.604, 18.281], [0.335, 4.081, 13.713], [9.203, 8.075, 22.727], [6.542, 2.828, 23.832], [5.259, 8.674, 16.434], [2.673, 9.718, 20.125], [0.147, 8.076, 24.252], [3.954, 8.079, 22.727], [5.069, 9.829, 22.442], [9.257, 6.364, 18.63], [8.127, 2.745, 20.099], [9.087, 0.985, 20.629], [0.147, 1.078, 24.254], [7.789, 6.33, 22.245], [1.0, 4.724, 18.346], [9.286, 9.965, 15.361], [3.96, 6.414, 19.764], [2.588, 4.581, 24.204], [7.864, 6.116, 20.059], [-0.182, 6.324, 22.442], [3.668, 0.959, 20.417], [2.884, 7.512, 15.9], [8.8, 8.1, 20.499], [7.115, 9.378, 16.844], [6.665, 1.361, 19.844], [-0.18, 2.828, 22.441], [2.538, 9.827, 22.244], [6.611, 3.932, 13.114], [9.204, 4.575, 22.728], [6.328, 9.538, 18.806], [3.804, 4.662, 20.599], [7.834, 9.992, 20.054], [3.847, 9.759, 14.338], [7.839, 1.081, 24.203], [1.29, 9.826, 23.829], [3.34, 2.655, 16.408], [0.854, 9.874, 19.373], [5.163, 3.374, 15.91], [9.204, 1.078, 22.728], [5.396, 1.077, 24.257], [6.54, 6.328, 23.83], [5.153, 0.881, 18.518], [2.589, 8.078, 24.202], [1.872, 6.255, 17.234], [2.588, 1.079, 24.197], [8.475, 6.22, 14.16], [7.836, 4.579, 24.2], [3.954, 4.579, 22.728], [3.743, 5.688, 17.898], [7.839, 8.078, 24.204], [7.788, 9.829, 22.246], [9.576, 4.436, 17.734], [5.068, 2.828, 22.443], [2.539, 6.328, 22.245], [5.397, 8.08, 24.254], [5.961, 6.395, 19.437], [-0.184, 9.826, 22.442], [1.891, 7.283, 19.062], [3.956, 1.078, 22.726], [6.542, 9.828, 23.833], [5.068, 6.33, 22.44], [8.872, 3.414, 12.74], [5.782, 4.72, 17.469], [1.968, 5.497, 11.793], [4.396, 2.816, 18.308], [2.334, 3.083, 19.73], [9.035, 4.558, 20.698], [-0.04, 0.9, 17.174], [6.292, 9.464, 11.439], [8.064, 1.505, 13.989], [5.908, 1.597, 14.99], [9.496, 2.622, 18.606], [6.002, 6.05, 15.523], [4.667, 7.448, 14.372], [4.9, 8.006, 10.888], [10.019, 7.712, 14.94], [6.777, 0.913, 17.005], [3.471, 1.889, 14.408], [3.647, 9.819, 18.406], [1.931, 1.949, 17.724], [2.23, 4.291, 15.747]]}, "run_times": ["melt and quench of 2 cells with the learned potential PET-MAD, 64 runs (164 atoms): 2,555 to 6,030 s each on 4 vCPUs (AMD EPYC, Intel Xeon).", "r²SCAN relaxation, 128 runs (164 atoms): 91 to 1,056 s each on 16 vCPUs (AMD EPYC, Intel Xeon).", "HSE06 single point, 4 runs (164 atoms): 394 to 1,043 s each on 16 vCPUs (AMD EPYC, Intel Xeon)."]}